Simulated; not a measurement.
{"formula": "SrCaLaBiO6", "space_group": "Pc", "property": "Seebeck coefficient against doping and temperature", "of": {"carriers": "electrons"}, "method": {"name": "Boltzmann equation at a constant relaxation time, on r²SCAN's bands with spin–orbit coupling", "program": "The DFT code and BoltzTraP2 26.3.1", "known_error": "In our only tests with gaps over 1 eV in r²SCAN, on three oxides and TiCoSb, whose gaps reach 2.2 eV, it fell short of all 14 measured coefficients, typically by a third. Our checks add no k-points between the lines that a note describes, so a value can occasionally be off by several times what they show, above all where many bands cross near an edge, as in a supercell."}, "notes": ["Each mass is that of one parabolic band with as many electrons and the same conductivity or Seebeck coefficient.", "The values without an axis are for grains of all orientations side by side. In so low a symmetry the axes are the conductivity's principal ones, which are found anew at each doping and temperature.", "While one sign of carrier conducts, the coefficient depends on how the relaxation time changes with energy, and not on its length. The second set of values has scattering in proportion to the density of states, which in doped crystals missed measurements by more, nearly always falling short, and sometimes had the wrong sign.", "Doping only moves the Fermi level in the static crystal's bands, which is crude at 10²¹ per cm³. Phonon drag and polarons are left out, and whether the crystal can be so doped or so heated isn't calculated.", "The remaining notes are on the crystal's structure and ground state.", "The gap in r²SCAN is typically 20 to 30% too narrow, by our tests."], "values": {"net_doping_per_cm3": [1e+18, 1e+19, 1e+20, 1e+21], "seebeck_coefficient_microvolt_per_K": {"300 K": [-498, -305, -149, -61], "600 K": [-635, -438, -253, -112], "900 K": [-710, -512, -318, -146]}, "seebeck_coefficient_with_scattering_by_density_of_states_microvolt_per_K": {"300 K": [-417, -223, -62, 7], "600 K": [-528, -331, -146, -17], "900 K": [-604, -406, -214, -52]}, "seebeck_coefficient_by_axis_microvolt_per_K": {"best conducting": {"300 K": [-503, -311, -157, -64], "600 K": [-644, -447, -261, -113], "900 K": [-715, -517, -322, -146]}, "second": {"300 K": [-495, -302, -145, -62], "600 K": [-631, -435, -250, -112], "900 K": [-707, -509, -316, -145]}, "third": {"300 K": [-493, -300, -141, -53], "600 K": [-626, -429, -244, -112], "900 K": [-705, -507, -314, -147]}}, "conductivity_over_relaxation_time_1e18_per_ohm_m_s": {"300 K": [0.029, 0.29, 2.6, 17], "600 K": [0.022, 0.22, 2.0, 15], "900 K": [0.016, 0.16, 1.5, 12]}, "conductivity_over_relaxation_time_by_axis_1e18_per_ohm_m_s": {"best conducting": {"300 K": [0.034, 0.34, 3.2, 24], "600 K": [0.028, 0.28, 2.6, 20], "900 K": [0.021, 0.2, 2.0, 16]}, "second": {"300 K": [0.027, 0.27, 2.4, 15], "600 K": [0.02, 0.2, 1.8, 13], "900 K": [0.014, 0.14, 1.3, 10]}, "third": {"300 K": [0.025, 0.25, 2.2, 12], "600 K": [0.018, 0.18, 1.6, 11], "900 K": [0.012, 0.12, 1.2, 8.9]}}, "fermi_level_above_the_conduction_band_bottom_eV": {"300 K": [-0.08, -0.02, 0.06, 0.21], "600 K": [-0.24, -0.12, 0.01, 0.18], "900 K": [-0.44, -0.26, -0.08, 0.13]}, "conductivity_mass_in_electron_masses": {"300 K": [0.97, 0.99, 1.1, 1.6], "600 K": [1.3, 1.3, 1.4, 1.9], "900 K": [1.8, 1.8, 1.9, 2.4]}, "seebeck_mass_in_electron_masses": {"300 K": [1.0, 1.1, 1.3, 2.1], "600 K": [1.5, 1.5, 1.6, 2.1], "900 K": [1.8, 1.8, 1.8, 2.0]}, "highest_power_factor_over_relaxation_time_1e10_W_per_m_K2_s": {"300 K": 6.6, "600 K": 19, "900 K": 26}, "doping_at_that_power_factor_per_cm3": {"300 K": 3e+20, "600 K": 6e+20, "900 K": 7e+20}, "seebeck_coefficient_at_that_power_factor_microvolt_per_K": {"300 K": -95, "600 K": -136, "900 K": -170}, "with_a_coefficient_of_at_least_100_microvolt_per_K": {"highest_power_factor_over_relaxation_time_1e10_W_per_m_K2_s": {"300 K": 6.6}, "doping_at_that_power_factor_per_cm3": {"300 K": 3e+20}, "seebeck_coefficient_at_that_power_factor_microvolt_per_K": {"300 K": -102}}, "gap_of_these_bands_eV": 2.95}, "structure": {"cell": {"a": 5.848, "b": 6.068, "c": 10.244, "beta": 124.91}, "sites": [["Sr", "2a", 0, 0.2026, 0], ["Ca", "2a", 0.2636, 0.2455, 0.7499], ["La", "2a", 0.5267, 0.3075, 0.497], ["Bi", "2a", 0.7635, 0.2472, 0.2504], ["O", "2a", 0.1213, 0.2057, 0.4868], ["O", "2a", 0.4259, 0.301, 0.013], ["O", "2a", 0.5271, 0.0657, 0.3085], ["O", "2a", 0.632, 0.474, 0.8147], ["O", "2a", 0.8737, 0.0463, 0.6877], ["O", "2a", 0.9993, 0.4439, 0.201]], "relaxed_in": "r²SCAN", "starting_structure": "a calculated one from the Materials Project"}, "ground_state": {"method": "r²SCAN", "program": "dft", "energy_above_hull_meV_per_atom": 0, "magnetic_order": "none"}, "notes_on_the_results": {"notes": ["The bands have a gap of 2.95 eV, against a gap of 2.92 eV without spin–orbit coupling. r²SCAN puts empty f bands too low and filled ones too high, so these results would be unreliable if the narrow f bands of La lay near a band edge, which this calculation doesn't tell.", "Within 0.3 eV of their bottom, the conduction bands have minima at Γ (one valley), at Γ (one valley, 0.08 eV higher) and at the zone-boundary point k = (0.5, 0.5, −0.5) (one valley, shared by 2 bands, 0.24 eV higher). Here k is in the reciprocal axes of the conventional cell. Valleys with a barrier of under 15 meV between them count as one. Where two bands cross, the interpolation can make the crossing look like a valley.", "The sums count the calculated bands' states within 1.2 eV of the band edges, with BoltzTraP2's limit on the Fermi function's argument (fd._FD_XMAX) set to 60. For the second set, our script finds the mean squared velocity at each energy in bins of 0.005 meV, on up to eight randomly shifted k-meshes.", "BoltzTraP2 interpolated the bands from 805 k-points that symmetry leaves distinct, and misses further points near the edges by about 1 meV. The crystal's lattice planes lie up to 8.4 Å apart, so each k-point near a band edge was put on a line of 16 across the zone, at right angles to those planes. As a check, the sums were repeated with lines of half as many, and with a Fourier series that is smoother from one line to the next, each time with other random shifts. That changes the given tables of Seebeck coefficients and conductivities by 1% or less, with a coefficient's size taken as at least 86 μV/K and at most 500.", "The highest power factor is sought among the dopings of 10¹⁷ to 10²¹ per cm³ that give the coefficient the carriers' own sign, and leave the Fermi level within 0.5 eV of the gap. At 300 K its coefficient is under 100 μV/K in size, so the carriers' own conduction of heat would leave a poor thermoelectric."]}, "run_times": {"this_property": ["r²SCAN+SOC single point with band energies, 2 runs (20 atoms, 36 k-points): 69 s (bands at 45 k-points) and 2.1 min (bands at 113 k-points) on 16 vCPUs (Intel Xeon).", "r²SCAN+SOC single point with band energies, 3 runs (20 atoms, 36 k-points, bands at 231 k-points): 6.5 to 7.2 min each on 16 vCPUs (Intel Xeon), summing to 20 min.", "BoltzTraP2, band interpolation and Boltzmann transport, 3 runs (20 atoms, 44 bands): from 30 s (409 irreducible k-points) to 42 s (805 irreducible k-points) on 4 vCPUs (AMD EPYC), summing to 1.7 min.", "BoltzTraP2, band interpolation and search for valleys (20 atoms, 44 bands, 118 irreducible k-points): 2 s on 4 vCPUs (AMD EPYC).", "Together these used 6.4 vCPU-hours."]}}